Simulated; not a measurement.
{"formula": "VMoN2", "space_group": "P6_3/mmc", "property": "electron–phonon coupling and superconductivity", "method": {"name": "An attempt at harmonic phonons and their coupling to the electrons by linear response in r²SCAN, without spin–orbit coupling, and then at the isotropic Eliashberg equations, with an assumed μ* of 0.13, the conventional value (arXiv:cond-mat/9604124), which we take at the phonons' root mean square energy", "program": "dft", "known_error": "In our tests on 39 superconductors it gave 0.3 to 5.5 times the measured transition temperature, and typically 1.3 times, on 20 its λ was typically 1.5 times the value inferred from experiment, and a few metals that hardly superconduct, or don't, got transitions of up to 12 K."}, "notes": ["In our test, V and two compounds of Ni got three to five times their measured transitions, and other crystals that are rich in V, Cr or Ni may too.", "The remaining notes are on the crystal's structure and ground state.", "r²SCAN can give a metal moments that are too large, or that the real one lacks, and can choose the wrong order."], "caution": "Some of these results are doubtful; see the notes after them.", "structure": {"cell": {"a": 2.845, "c": 10.847}, "sites": [["V", "2a", 0, 0, 0], ["Mo", "2b", 0, 0, 0.25], ["N", "4f", "1/3", "2/3", 0.1238]], "relaxed_in": "r²SCAN", "starting_structure": "a guess, made by putting other elements into another crystal's structure, and relaxing or resizing it with learned potentials"}, "values": {"electron_phonon_coupling_lambda": null, "superconducting_temperature_K": null}, "ground_state": {"method": "r²SCAN", "program": "dft", "energy_above_hull_meV_per_atom": 38, "magnetic_order": "antiferromagnetic"}, "notes_on_the_results": {"notes": ["No value is given. The ground state has moments, which a run in PBEsol didn't keep, and this calculation is of the crystal without them.", "The run's numbers follow all the same. They may be far off.", "The DFT code relaxed the crystal again in r²SCAN, where its volume is 1.8% smaller. Linear response gave its harmonic phonons and their coupling to the electrons, on a mesh that stands for a supercell 11 Å wide. The electrons' smearing of 0.4 eV, with which the phonons were calculated, can hide a weak charge-density wave. For the sums over the Fermi surface, the phonons and their coupling were interpolated onto a much denser mesh.", "Coupling: λ = 0.93, with 0.46 states per eV per atom at r²SCAN's Fermi level. The density of states is averaged over much less than 0.1 eV, and a mean over that range differs from it. The phonons that couple have a logarithmic mean of 22.6 meV and a root mean square of 34.5 meV, so λ⟨ω²⟩ = 1108 meV². That product goes inversely as the mass of the atoms that move, so it weighs light atoms most, and compares the strength of scattering only between crystals of like masses. The highest phonon is 78.5 meV.", "Phonons under 21.8 meV give half of λ. By wavevector, the 27% of the zone that couples most strongly gives half. The three lowest of the 24 branches give 59%. By the atoms that move, V gives 0.62, Mo gives 0.13 and N gives 0.18.", "Transition: the isotropic Eliashberg equations give 12.6 K with an assumed repulsion of μ* = 0.13 at the phonons' root mean square energy, 15.6 K with 0.10 and 10.0 K with 0.16. McMillan's formula gives 13.7 K, and Allen and Dynes's 14.5 K.", "The anisotropic equations, which let the gap vary over the Fermi surface as it can in a clean crystal, and follow the density of states away from the Fermi level, give 14.3 K. At a quarter of that temperature, the middle 90% of the states at the Fermi level have gaps of 1.24 to 2.97 meV, a spread of 79% of their mean.", "The coupling makes the electrons 1 + λ = 1.93 times as heavy, and with that their heat capacity over the temperature is γ = 8.45 mJ/(mol K²) per formula unit. The bands alone give a plasma energy of E = 5.4 eV and a Fermi speed of v = 0.47 × 10⁶ m/s, in the mean over directions. Without defects, the London penetration depth is then ħc√(1 + λ)/E = 51 nm. Mitrović's fit gives a superconducting gap of Δ = 2.05 meV for the isotropic transition, and so a coherence length of ħv/(πΔ(1 + λ)) = 25.1 nm.", "With an eighth of the points on the mesh for the Fermi surface, λ comes out within 1%, and the transition within 0.1 K. The full mesh's density of states is within 3% of the converged one. The phonons' own mesh wasn't refined.", "The remaining notes are on the crystal's structure and ground state.", "In its magnetic order, a distortion shifts atoms by up to 0.01 Å, which is averaged out in the structure that is given."]}, "run_times": {"this_property": ["r²SCAN single point, 2 runs (8 atoms): 4 s (192 k-points) and 9 s (1,620 k-points) on 4 vCPUs (Intel Xeon).", "r²SCAN relaxation (8 atoms, 676 k-points, 6 steps): 11 s on 4 vCPUs (Intel Xeon).", "r²SCAN DFPT electron–phonon coupling with its ground state, Boltzmann resistivity and Eliashberg equations (8 atoms, 864 k-points, 32-point q-mesh, 16,384-point fine k- and q-mesh): 11 min on 60 vCPUs (Intel Xeon).", "Together these used 11 vCPU-hours."]}}